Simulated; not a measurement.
{"formula": "CdZnS2", "space_group": "R3m", "property": "spin–orbit splittings at the band edges", "method": {"name": "r²SCAN with spin–orbit coupling", "program": "dft", "known_error": "In our tests on 11 semiconductors with no atom heavier than tellurium, r²SCAN's split-off energies were typically 5% under the measured ones (in Carrier and Wei, arXiv:cond-mat/0403409), while its gaps are usually too narrow, and its spin splittings have had only one test against measurement (Sakano et al., arXiv:1205.3005)."}, "notes": ["The bands, and so the gap, were made self-consistent with spin–orbit coupling, with no atom moved.", "The remaining notes are on the crystal's structure and ground state.", "The gap in r²SCAN is typically 20 to 30% too narrow, by our tests."], "structure": {"cell": {"a": 3.967, "c": 19.701}, "sites": [["Cd", "3a", 0, 0, 0], ["Zn", "3a", 0, 0, 0.4978], ["S", "3a", 0, 0, 0.1285], ["S", "3a", 0, 0, 0.6156]], "relaxed_in": "r²SCAN", "starting_structure": "a calculated one from the Alexandria database"}, "values": {"r²SCAN_gap_without_the_coupling_eV": 1.82, "r²SCAN_gap_with_the_coupling_eV": 1.81, "valence_top_at": "Γ", "conduction_bottom_at": "Γ", "valence_spin_splitting_meV": 0, "valence_spin_splitting_coefficient_α_eV_Å": "under 0.05", "conduction_spin_splitting_meV": 0, "conduction_spin_splitting_coefficient_α_eV_Å": "under 0.05"}, "ground_state": {"method": "r²SCAN", "program": "dft", "energy_above_hull_meV_per_atom": 36, "magnetic_order": "none"}, "notes_on_the_results": {"notes": ["Without the coupling, the valence edge at Γ has three levels within 186 meV. With it, the second pair of levels there lies 33 meV lower than the first, and the third 208 meV lower. The closest fit to one threefold level has a split-off energy of 54 meV. That doesn't count as a value, since unrelated levels can fit an energy so far under their spread by chance.", "Without the coupling, the conduction edge isn't a threefold level that lies clear of the other bands, so it gets no split-off energy.", "Spins at the valence edge: the band's two branches lie within 1 meV of each other. Near Γ they have no splitting that is linear in k, or one with a coefficient under 0.05 eV Å. The fit gives about 0.037, which is too small to be resolved here.", "Spins at the conduction edge: the band's two branches lie within 1 meV of each other. Near Γ they have no splitting that is linear in k, or one with a coefficient under 0.05 eV Å.", "The remaining notes are on the crystal's structure and ground state.", "Another structure of this formula, one built by analogy in space group I-42d, lies 28 meV per atom below the crystal."]}, "run_times": {"this_property": ["r²SCAN+SOC single point with band energies (4 atoms, 108 k-points, with a search for the band edges over many further k-points): 8 s on 16 vCPUs (AMD EPYC)."]}}